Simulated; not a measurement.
{"formula": "Sr2CuPdO4", "space_group": "P4/mmm", "property": "orbital make-up of the electronic states", "method": {"name": "r²SCAN+U (U = 3 eV on Cu), with Löwdin's projections of the states", "program": "our DFT code", "known_error": "In our tests on eleven compounds of Cr to Ni, VASP's U, which acts on other orbitals than our DFT code's, gave the d states 1 to 9 points more of the valence edge, in one made the lowest empty state another band's, and moved the d states' centre up by up to 0.4 eV and the anion's p down by up to 0.6 in the five where those were compared, while another choice of orbitals often changes a share by 10 to 60% of itself."}, "notes": ["Our DFT code projects the states on free atoms' orbitals, made orthogonal by Löwdin's method, and our own script averages over energy, so counts and shares are approximate.", "A shell's centre is the mean energy of the middle 80% of its filled states, over all its element's atoms, and its marks are the means around their 10% and 90% points. Its count includes its share of the bonds, so a formally empty shell has one too.", "What a shell has below the lowest energy that is counted, as in the 2s bands of N, O and F, is left out, so its count can be short.", "Energies are from the valence-band top, and states are counted down to −12 eV. A shell may have gaps between its marks, so its centre is a mean and needn't be a level. Weight in a distant band can pull a mark far out, and the centre too.", "The U lowers the filled states of the shell that it acts on and raises the empty ones, so these figures depend on its size.", "The shares of the highest filled and the lowest empty state are means over any states that are degenerate with them. Those within 0.3 eV can differ, since a flatter band nearby can outweigh that state.", "The rest of the states lies in shells that aren't named, such as most elements' outer s, or in no orbital, as between the atoms. Most metals' empty p shells aren't projected on, so their neighbours' counts and shares take in part of that weight.", "The empty d shell of Sr is projected on for the shares, and not for the counts.", "The d shell of Sr is wide enough to take in part of the neighbours' states, so its weight in the filled states can be too high.", "The remaining notes are on the crystal's structure and ground state.", "In our tests on ten oxides and oxychlorides of divalent Cu, the gap in r²SCAN with a U missed measured ones by 0.4 eV on average, and was from 1.0 too narrow to 0.4 too wide.", "r²SCAN+U can choose the wrong magnetic order, or give one to a crystal that really has none.", "Where Cu is beyond divalent, the gap and the moments can be false: r²SCAN with a U gave both to LaCuO₃, whose films are paramagnetic metals (Wang et al., arXiv:2504.07369, 2025)."], "caution": "The crystal's structure or ground state is in some doubt; see the notes after the results.", "structure": {"cell": {"a": 5.628, "c": 3.442}, "sites": [["Sr", "2e", 0, 0.5, 0.5], ["Cu", "1a", 0, 0, 0], ["Pd", "1c", 0.5, 0.5, 0], ["O", "4j", 0.2431, 0.2431, 0]], "relaxed_in": "r²SCAN+U (U = 3 eV on Cu)", "starting_structure": "a calculated one, made by putting other elements into a structure from the Materials Project or the Crystallography Open Database and relaxing it with the learned potential PET-OMat"}, "values": {"filled_shells": {"Cu 3d": {"electrons_per_atom": 9.2, "centre_eV": -4.78, "lower_mark_eV": -6.2, "upper_mark_eV": -2.6}, "Pd 4d": {"electrons_per_atom": 8.6, "centre_eV": -2.5, "lower_mark_eV": -5.1, "upper_mark_eV": -0.5}, "O 2p": {"electrons_per_atom": 5.2, "centre_eV": -2.89, "lower_mark_eV": -5.6, "upper_mark_eV": -0.8}}, "shares_within_0.3_eV_of_the_valence_band_top_percent": {"O 2p": 52, "Pd 4d": 42, "Sr 4d": 3, "Cu 3d": 1, "the rest": 3}, "shares_within_0.3_eV_of_the_conduction_band_bottom_percent": {"Cu 3d": 42, "O 2p": 26, "Pd 4d": 21, "the rest": 11}, "shares_of_the_highest_filled_state_percent": {"O 2p": 62, "Pd 4d": 36, "the rest": 2}, "shares_of_the_lowest_empty_state_percent": {"Cu 3d": 43, "Pd 4d": 24, "O 2p": 18, "Sr 4d": 1, "the rest": 14}}, "ground_state": {"method": "r²SCAN+U", "program": "our DFT code", "energy_above_hull_meV_per_atom": 39, "magnetic_order": "antiferromagnetic"}, "notes_on_the_results": {"notes": ["The remaining notes are on the crystal's structure and ground state.", "The electrons with a U may settle in several states, and this is the lowest that a search found in this cell."]}, "run_times": {"this_property": ["Our DFT code, r²SCAN+U single point with density of states, 2 runs (16 atoms, 135 k-points, 800-point k-mesh for the density of states, spin-polarised): 31 to 32 s each on 16 vCPUs (AMD EPYC).", "Of these, the runs added for the analysis of the shells (methods run: r²SCAN+U) used 8.3 vCPU-minutes.", "Of these, the runs added for the analysis of the band edges (methods run: r²SCAN+U) used 8.5 vCPU-minutes.", "A calculation may also rest on runs that weren't added for it."]}}